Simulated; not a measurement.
{"formula": "CuAlSnSe4", "space_group": "I-4", "property": "Raman spectrum", "method": {"name": "harmonic modes at Γ, from force constants by displacements in r²SCAN+rVV10, and Born charges and Raman tensors by perturbation theory in r²SCAN, with Placzek's formula for a powder's areas at 532 nm and 300 K, off resonance", "program": "The DFT code, with our own scripts for the modes, their symmetries and their areas", "known_error": "In our tests on 40 insulators, half of 110 measured Raman lines were met within 1.4%, and nine in ten within 7%; the line of largest area was the one that is measured strongest in 8 of 10 crystals (whose spectra we took from memory), and no efficiency was set against a measured one."}, "notes": ["Strongest means of largest area. Widths aren't calculated, and a narrow line may stand taller.", "Only a few kinds of bond are examined in naming a mode's motion, so it may also stretch others.", "The values leave out spin–orbit coupling.", "The remaining notes are on the crystal's structure and ground state.", "r²SCAN+rVV10 puts Cu's and Ag's filled d levels too high, so such a compound's gap is typically 0.6 to 1.1 eV too narrow, and can close."], "caution": "Some of these results are doubtful; see the notes after them.", "structure": {"cell": {"a": 5.561, "c": 11.12}, "sites": [["Cu", "2a", 0, 0, 0], ["Al", "2b", 0, 0, 0.5], ["Sn", "2c", 0, 0.5, 0.25], ["Se", "8g", 0.2257, 0.2719, 0.6244]], "relaxed_in": "r²SCAN+rVV10", "starting_structure": "a calculated one from the Materials Project"}, "values": {"lines_allowed_by_symmetry": 13, "strongest_line_cm-1": 182, "strongest_line_percent_of_area": 39, "strongest_line_efficiency_1e-9_per_cm_per_sr": 17000, "total_efficiency_1e-9_per_cm_per_sr": 44000, "lines": [{"frequency_cm-1": 67, "symmetry": "E", "area_percent_of_strongest": "<1", "kinetic_energy_and_motion": "Se 49%, Cu 36%, Sn 15%"}, {"frequency_cm-1": 91, "symmetry": "B", "area_percent_of_strongest": 1, "kinetic_energy_and_motion": "Cu 43%, Se 36%"}, {"frequency_cm-1": 101, "symmetry": "E", "area_percent_of_strongest": 16, "kinetic_energy_and_motion": "Se 69%, Sn 18%"}, {"frequency_cm-1": 121, "symmetry": "B", "area_percent_of_strongest": 8, "kinetic_energy_and_motion": "Se 63%, Sn 25%"}, {"frequency_cm-1": 137, "symmetry": "A", "area_percent_of_strongest": 49, "kinetic_energy_and_motion": "Se 100%"}, {"frequency_cm-1": 165, "symmetry": "E", "area_percent_of_strongest": 20, "kinetic_energy_and_motion": "Cu 51%, Se 47%; stretches Cu–Se"}, {"frequency_cm-1": 182, "symmetry": "A", "area_percent_of_strongest": 100, "kinetic_energy_and_motion": "Se 100%"}, {"frequency_cm-1": 186, "symmetry": "B", "area_percent_of_strongest": 5, "kinetic_energy_and_motion": "Se 60%, Cu 36%; stretches Cu–Se"}, {"frequency_cm-1": 201, "symmetry": "A", "area_percent_of_strongest": 43, "kinetic_energy_and_motion": "Se 100%"}, {"frequency_cm-1": 222, "symmetry": "B", "area_percent_of_strongest": 8, "kinetic_energy_and_motion": "Se 64%, Sn 36%"}, {"frequency_cm-1": 231, "symmetry": "E", "area_percent_of_strongest": 4, "kinetic_energy_and_motion": "Se 58%, Sn 42%"}, {"frequency_cm-1": 348, "symmetry": "E", "area_percent_of_strongest": 1, "kinetic_energy_and_motion": "Al 82%, Se 17%; stretches Al–Se"}, {"frequency_cm-1": 355, "symmetry": "B", "area_percent_of_strongest": "<1", "kinetic_energy_and_motion": "Al 82%, Se 17%; stretches Al–Se"}], "optical_modes_by_where_symmetry_allows_them": {"Raman": "3A", "Raman and infrared": "5B + 5E"}, "mean_electronic_permittivity": 8.24}, "ground_state": {"method": "r²SCAN+rVV10", "program": "dft", "energy_above_hull_meV_per_atom": 11, "magnetic_order": "none"}, "notes_on_the_results": {"notes": ["In the vibration at 182 cm⁻¹, with the largest move of an atom taken as 0.1 Å, the first-order changes of length include +0.05 Å for Al–Se (2.40 Å long), −0.08 Å for Cu–Se (2.42 Å long) and +0.06 Å for Sn–Se (2.56 Å long).", "With a least direct gap of only 0.91 eV in r²SCAN+rVV10, the Raman strengths are rough, and in our test a gap of 1.2 eV gave ZnO the wrong strongest line. They grow fast as a gap narrows, so any error in the gap shows in them, and a laser of 2.33 eV that is near the real gap, or above it, gives other strengths, by resonance.", "Polar modes are given at their transverse frequencies, with only the Raman area that is scattered within about 15 cm⁻¹ of those. Their longitudinal and oblique waves scatter at other frequencies, up to 370 cm⁻¹, and are left out of the lines, the total and the shares.", "A separate calculation of its harmonic spectrum, by frozen waves, found no imaginary mode at its own wavevectors."]}, "run_times": {"this_property": ["r²SCAN+rVV10 finite-difference Γ-point phonons with their ground state (7 atoms, 128 k-points): 33 s on 16 vCPUs (AMD EPYC).", "r²SCAN DFPT permittivity and Born charges with their ground state (7 atoms, 128 k-points, 432-point k-mesh for the density and further k-points of its own for the field's response): 56 s on 16 vCPUs (AMD EPYC).", "r²SCAN DFPT Raman tensors and χ⁽²⁾ with their ground state (7 atoms, 4×4×4 k-mesh, 9×9×9 k-mesh for the density and further k-points of its own for the field's response): 5.6 min on 16 vCPUs (Intel Xeon).", "Together these used 1.9 vCPU-hours."]}}